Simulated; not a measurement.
{"formula": "BaMgCuSn2", "space_group": "I-4m2", "property": "orbital make-up of the electronic states", "method": {"name": "r²SCAN, with Löwdin's projections of the states", "program": "our DFT code", "known_error": "In our tests on 61 crystals, our DFT code and VASP agreed within 0.05 eV on a centre and 1 point on a share nine times in ten, but another choice of orbitals often changes a share by 10 to 60% of itself, and typically moves a centre by 0.1 eV, or by 0.3 for an early metal's d and 0.7 for a metal's p."}, "notes": ["Our DFT code projects the states on free atoms' orbitals, made orthogonal by Löwdin's method, and our own script averages over energy, so counts and shares are approximate.", "A shell's centre is the mean energy of the middle 80% of its filled states, over all its element's atoms, and its marks are the means around their 10% and 90% points. Its count includes its share of the bonds, so a formally empty shell has one too.", "Energies are from the Fermi level, and states are counted down to −12 eV, or −17 for Ba 5p, Sn 5s and Sn 5p. A shell may have gaps between its marks, so its centre is a mean and needn't be a level. Weight in a distant band can pull a mark far out, and the centre too.", "Densities of states are of both spins, and are converged to about 5%, except beside narrow peaks and in dips. Those at the Fermi level are averaged over about 0.1 eV, so beside a steep edge they take in its tail.", "The rest of the states lies in shells that aren't named, such as most elements' outer s, or in no orbital, as between the atoms. Most metals' empty p shells aren't projected on, so their neighbours' counts and shares take in part of that weight.", "The empty d shell of Ba is projected on for the shares, and not for the counts.", "The d shell of Ba is wide enough to take in part of the neighbours' states, so its weight at the Fermi level can be too high.", "These states are calculated without spin–orbit coupling, which would split Ba 5p and Sn 5p."], "structure": {"cell": {"a": 4.725, "c": 11.869}, "sites": [["Ba", "2a", 0, 0, 0], ["Mg", "2c", 0, 0.5, 0.25], ["Cu", "2d", 0, 0.5, 0.75], ["Sn", "4e", 0, 0, 0.3766]], "relaxed_in": "r²SCAN", "starting_structure": "a calculated one from the Alexandria database"}, "values": {"filled_shells": {"Ba 5p": {"electrons_per_atom": 6.0, "centre_eV": -13.68, "lower_mark_eV": -13.8, "upper_mark_eV": -13.3}, "Cu 3d": {"electrons_per_atom": 9.8, "centre_eV": -2.64, "lower_mark_eV": -3.1, "upper_mark_eV": -1.9}, "Sn 5s": {"electrons_per_atom": 1.6, "centre_eV": -7.37, "lower_mark_eV": -8.6, "upper_mark_eV": -3.5}, "Sn 5p": {"electrons_per_atom": 3.7, "centre_eV": -2.13, "lower_mark_eV": -4.8, "upper_mark_eV": -0.6}}, "states_at_the_fermi_level_per_eV_per_atom": 0.27, "mean_states_per_eV_per_atom_in_ranges_from_the_fermi_level": {"−1.5 to 0 eV": 0.57, "−0.3 to 0 eV": 0.31, "0 to 0.3 eV": 0.27, "0 to 1.5 eV": 0.31}, "shares_at_the_fermi_level_percent": {"Sn 5p": 61, "Ba 5d": 20, "Cu 3d": 8, "Sn 5s": 3, "the rest": 9}, "states_at_the_fermi_level_per_eV_per_atom_of_its_element": {"Ba 5d": 0.27, "Cu 3d": 0.1, "Sn 5s": 0.019, "Sn 5p": 0.41}}, "ground_state": {"method": "r²SCAN", "program": "our DFT code", "energy_above_hull_meV_per_atom": 68, "magnetic_order": "none"}, "notes_on_the_results": {"notes": ["Within 1.5 eV of the Fermi level the density of states, per eV and atom and averaged over about 0.1 eV, is highest (0.91) at −1.15 eV. Within 1.5 eV of the Fermi level it is lowest (0.16) at +0.60 eV."]}, "run_times": {"this_property": ["Our DFT code, r²SCAN single point with density of states, 2 runs (5 atoms, 8×8×8 k-mesh, 15×15×15 k-mesh for the density of states): 72 to 73 s each on 4 vCPUs (AMD EPYC).", "Of these, the runs added for the analysis of the shells (methods run: r²SCAN) used 4.9 vCPU-minutes.", "Of these, the runs added for the analysis of the Fermi level (methods run: r²SCAN) used 4.8 vCPU-minutes.", "A calculation may also rest on runs that weren't added for it."]}}